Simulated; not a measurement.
{"formula": "La2OSeF2", "space_group": "R-3m", "property": "self-trapping of a carrier as a small polaron", "of": {"carrier": "electron"}, "method": {"name": "r²SCAN supercell at one k-point, searched from several distortions in PBEsol, with the carrier's self-interaction avoided by taking its energy from an orbital of the distorted, neutral cell and its forces from a run with a twentieth of it, and corrected for the cell's size", "program": "VASP 6.6.1, with our DFT code for the permittivities, and pydefect 0.10.1 for the correction", "known_error": "In 34 cases in oxides and halides, of which only three were free holes, it agreed with measurement on whether a carrier traps itself."}, "notes": ["The remaining notes are on the crystal's structure and ground state.", "The gap in r²SCAN is typically 20 to 30% too narrow, by our tests."], "caution": "Some of these results are doubtful; see the notes after them.", "values": {"trapping_energy_eV": null}, "structure": {"cell": {"a": 4.154, "c": 44.643}, "sites": [["La", "6c", 0, 0, 0.1332], ["La", "6c", 0, 0, 0.2934], ["O", "6c", 0, 0, 0.1862], ["Se", "6c", 0, 0, 0.4207], ["F", "6c", 0, 0, 0.0358], ["F", "6c", 0, 0, 0.348]], "relaxed_in": "r²SCAN", "starting_structure": "a calculated one from the Open Quantum Materials Database"}, "ground_state": {"method": "r²SCAN", "program": "our DFT code", "energy_above_hull_meV_per_atom": 16, "magnetic_order": "none"}, "notes_on_the_results": {"notes": ["The supercell has 84 atoms, and its images lie 11.0 Å apart. In that cell, at one mean-value k-point, away from Γ, VASP relaxed three starting distortions with PBEsol, and then with r²SCAN the two lowest that stayed localised. In r²SCAN, at that k-point, the undistorted cell's lowest empty orbital is 84% on La and 14% on O, counting only what lies within spheres about the atoms, which would miss much of it if it is s-like. The electron's level is the energy of the lowest empty orbital of the distorted, neutral cell.", "Self-trapping energy: not settled, since the electron is bound by 0.41 eV on La, whose empty 4f levels r²SCAN puts too low, so neither the site nor the energy can be trusted.", "In the lowest state whose relaxation finished in r²SCAN, the electron traps itself and gains 0.41 eV over a free one at the conduction-band bottom, and its level lies 1.10 eV below that edge. But little of this electron lies on any one atom. Beside defects, such electrons came out up to 1 eV deeper than in HSE06, so it may really be free. These numbers, and the structure below, are only for information and may be wrong.", "11% of its orbital is on one La, with 56% in all on five more La, up to 5.5 Å away. The first La's 4 bonds to O, of 2.37 to 2.48 Å, change by between −0.01 and +0.07 Å, and its 3 bonds to Se, of 3.15 Å, change by between −0.01 and +0.04 Å.", "These energies already include pydefect's correction for the cell's small size, mostly for the ions' polarisation beyond it. It lowers the electron's energy by 0.23 eV and deepens its level by 0.45 eV, but those parts depend on the supercell. The correction uses a high-frequency permittivity of 4.4 to 4.6 by axis, and a static permittivity of 15.7 to 15.9 by axis.", "The remaining notes are on the crystal's structure and ground state.", "The crystal lies 16 meV per atom above another structure of this formula, one from OQMD in space group P6_3/m."]}, "run_times": {"this_property": ["Our DFT code, r²SCAN single point (12 atoms, 49 k-points): 5 s on 4 vCPUs (AMD EPYC).", "Our DFT code, r²SCAN DFPT Γ-point phonons, permittivity and Born charges with their ground state (12 atoms, 49 k-points, further k-points of its own for the field's response): 29 s on 16 vCPUs (AMD EPYC).", "pydefect, finite-size charge corrections, 6 runs: 2 to 7 s each on 4 vCPUs, summing to 21 s."]}}